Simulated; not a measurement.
{"what": "Modifying a surface, as before an etch: added F, on bare Rh(111)", "coverage": "1 F atom in the cell, which is 1.3 per nm², or 1/12 for each (1×1) cell of the unreconstructed face", "series": "The coverage changes, through 1, 3, 4, 6, 9, 12 and 18 in the cell.", "method": "Plane-wave PAW DFT in our DFT code, with a smooth cutoff centred on 570 eV, a shifted 4×4 mesh, a dipole correction, and Gaussian smearing of 0.2 eV, extrapolated to zero. Slabs and gases were relaxed in r²SCAN+rVV10. RPBE and rev-vdW-DF2 are single points on the r²SCAN+rVV10 structures and lattice, and of those only rev-vdW-DF2 has dispersion. The cell keeps the untreated lattice, so a modified layer can be strained. Energies have no zero-point, thermal or spin–orbit terms, and none is a barrier. Each slab's energy had a search for lower electronic states, spin-polarised ones included. Each gas is the lowest of a few shapes, in each functional's own lowest spin, which needn't be the measured ground state.", "starting_surface": "Rh₆₀, over 74.6 Å². The slab was cut from the bulk crystal, with 5 atomic layers. The lowest 2 are held at the bulk's places.", "search": "Basin hopping with short anneals, on the learned potentials PET-MAD-XS and PET-MAD-S (1.6), which have no spin, tried 6,659 structures, with the added atoms on the surface, in its bonds and beneath it. The lowest structures with other added elements were also tried here, first on a learned potential. The surface's own atoms could move, but none was added or lost. A structure didn't count if a molecule had come off, if two like added atoms had bonded, if one lay among the held atoms, or if it stood over 6 Å above the starting top. DFT calculated 3 of them and relaxed 2, with PET-MAD-S choosing the optimiser's steps. The lowest in this cell needn't be the real surface's form, nor one that it can reach.", "known_errors": "This kind's check against measurements passed for structures, and missed for energies and levels. In r²SCAN+rVV10, 25 bond lengths of adatoms on metals, Si and Ge were off by a mean 1.3% (0.03 Å), and the commonest site was right in all 30 layers, though for I on Ni(100) the lowest structure was a rebuilt one, and not the measured overlayer. It overbound H, O, Cl and I on metals by a mean 12% of the bond to the free atom (0.41 eV in 14 cases, against a mark of 8%), and by 28% in the four with a halogen. On those 14, rev-vdW-DF2 erred by 12% and RPBE by 5%. They take the lowest calculated coverage, which can be below the measured one. In r²SCAN+rVV10, eight changes of a work function, ionisation energy or electron affinity were off by a mean 38% (0.51 eV, against a mark of 25%), and 11 of 12 measured signs were right. The largest error was 87% (2.6 eV), for O on diamond, where the search found a rebuilt layer that the real surface needn't have. Against nine measured enthalpies of reactions among main-group gases, the bare electronic energies were off by a mean 2% (0.16 eV) in r²SCAN+rVV10, 8% in RPBE, 5% in rev-vdW-DF2 and 2% in HSE06. Against four of tungsten's fluorides, which also lack spin–orbit coupling, r²SCAN+rVV10 overbound by a mean 7% (0.9 eV). Removal energies haven't been checked against measurements, and aren't etch rates. They can jump by several eV between coverages, with how well the hole heals. Of about 1,600 whose remaining atoms another calculation also reached, a fifth were over 10% lower with the rest in its lowest known form. RPBE's removal energies can be far below the others'. In one test each on Si, TiN and HfO₂, relaxing the slabs in RPBE at its own volume raised them by 1, 5 and 19% (up to 0.65 eV), which closed under a fifth of that difference. A second search, twice as hard and from another seed, ended over 0.05 eV a cell above or below the first in 3 of 78 plain overlayers, and in 33 of 76 rebuilt layers. Those 33 differed by a median 3% of the mean reaction energy (0.04 eV), and four by over 10%. On the same structures and one k-point, VASP differed from our DFT code by a mean 0.7% in both 173 reaction energies (0.01 eV) and 100 removal energies (0.03 eV).", "doubts": ["Some of these results are doubtful; see the notes after them."], "lowest_structure_in_r²SCAN+rVV10": "The added atoms lie on the surface, and break none of its back bonds.", "reaction_energies_eV (negative is downhill)": [{"reaction": "1/2 F₂(g) → F(surface)", "mean_from_the_starting_surface": {"r²SCAN+rVV10": -2.86, "RPBE": -2.2, "rev-vdW-DF2": -2.58}, "methods_on_its_sign": "they agree"}, {"reaction": "F(g) → F(surface)", "mean_from_the_starting_surface": {"r²SCAN+rVV10": -3.72, "RPBE": -3.18, "rev-vdW-DF2": -3.75}, "methods_on_its_sign": "they agree"}, {"reaction": "HF(g) → F(surface) + 1/2 H₂(g)", "mean_from_the_starting_surface": {"r²SCAN+rVV10": -0.05, "RPBE": 0.49, "rev-vdW-DF2": 0.13}, "methods_on_its_sign": "they disagree"}], "taking_off_an_atom": {"about": "The energy to take one atom of the surface into the gas, alone or with ligands from within 5 Å. PET-MAD-S ranked up to 12 unlike atoms that have enough within that reach, mostly with only their own and the nearest others, and DFT relaxed what the easiest of those left behind. That had no further search, so each value is an upper bound on its reaction's energy in this cell. A lone atom was taken from a modified site. Bonds and moves are net changes, since a like atom can drop into the hole. Only these products were tried.", "from_this_surface": [{"leaves_as": "Rh(g)", "its_unpaired_electrons_in_r²SCAN+rVV10": 3, "energy_eV": {"r²SCAN+rVV10": 6.84, "RPBE": 5.71, "rev-vdW-DF2": 7.05}, "methods_on_the_sign": "they agree", "bonds_cut": {"Rh–Rh": 9, "Rh–F": 1}, "atoms_tried": 1, "largest_move_of_the_rest_Å": 0.19, "doubts": ["Some of these results are doubtful; see the notes after them."], "notes_on_the_results": {"doubts": ["It's magnetic in r²SCAN+rVV10 (9.0 μB over all atoms) but hardly or not at all in RPBE, so that may be r²SCAN's known excess of magnetism.", "In r²SCAN+rVV10 the program warned of: unconfirmed state.", "In RPBE the program warned of: unconfirmed state.", "In rev-vdW-DF2 the program warned of: unconfirmed state."]}}], "from_the_starting_surface": [{"leaves_as": "Rh(g)", "its_unpaired_electrons_in_r²SCAN+rVV10": 3, "energy_eV": {"r²SCAN+rVV10": 7.18, "RPBE": 6.11, "rev-vdW-DF2": 7.41}, "methods_on_the_sign": "they agree", "bonds_cut": {"Rh–Rh": 9}, "atoms_tried": 1, "largest_move_of_the_rest_Å": 0.04, "doubts": ["Some of these results are doubtful; see the notes after them."], "notes_on_the_results": {"doubts": ["It's magnetic in r²SCAN+rVV10 (10.7 μB over all atoms) but hardly or not at all in RPBE, so that may be r²SCAN's known excess of magnetism.", "In r²SCAN+rVV10 the program warned of: unconfirmed state.", "In RPBE the program warned of: unconfirmed state.", "In rev-vdW-DF2 the program warned of: unconfirmed state."]}}]}, "the_modified_layer": {"about": "All in r²SCAN+rVV10, as means over each group. For the surface's own atoms, two numbers are the values before and after the modification. Bonds are judged by distance. A back bond joins two of the starting surface's atoms, other than H and terminal groups, and counts as broken once it's 25% longer or another atom has gone into it. ICOHP (more negative for a stronger covalent bond, and not a bond energy) and the bond order ICOBI come from our DFT code's own, still provisional projection, and compare only between bonds of the same elements. Bader's charges are left out where their basins are in doubt. Löwdin's depend on the projection, and show only trends.", "added_atoms": [{"atoms": "1 F, bonded to 3 Rh, in an fcc hollow", "height_over_those_Å": 1.56, "Bader_charge_e": -0.64, "Löwdin_charge_e": -0.54, "F–Rh": {"length_Å": 2.222, "ICOHP_eV": -1.31, "ICOBI": 0.16}}], "lowest_and_highest_added_atom_over_the_starting_top_Å": [1.57, 1.57], "mean_distance_to_the_nearest_like_added_atom_Å": {"F": 9.28}, "the_surface's_atoms": [{"atoms": "3 Rh, bonded to 1 F of the added atoms", "rise_Å": 0.01, "Bader_charge_e": [-0.05, 0.13], "change_of_Löwdin_charge_e": 0.15, "size_of_the_Hirshfeld_moment_μB": [0.26, 0.07], "back_bonds_an_atom": {"before": 9.0, "kept": 9.0}, "kept_back_bonds": {"to": "Rh", "length_Å": [2.668, 2.684], "ICOHP_eV": [-1.27, -1.19], "ICOBI": [0.255, 0.236]}}], "broken_back_bonds_in_the_cell": 0, "the_cell's_net_and_summed_absolute_moments_μB": {"before": [8.81, 10.3], "after": [6.61, 7.8], "note": "5.8 of that last sum lies on the held atoms at the slab's back, and not in the modified layer."}}, "levels_eV": {"work_function_before_and_after": {"r²SCAN+rVV10": [5.24, 5.47], "RPBE": [4.99, 5.19], "rev-vdW-DF2": [5.44, 5.64]}, "its_change": {"r²SCAN+rVV10": 0.23, "RPBE": 0.2, "rev-vdW-DF2": 0.19}}, "other_structures": {"others_that_r²SCAN+rVV10_relaxed_to_within_0.01_to_0.2_eV_a_cell": 0, "some_with_other_sites_or_bonds (which needn't be the next lowest)": [{"r²SCAN+rVV10_energy_above_this_one_eV_a_cell": 0.79, "added_atoms": "1 F bonded to 3 Rh. Broken bonds of the surface's own: 21. New ones: 21."}]}, "structure": {"about": "Relaxed in r²SCAN+rVV10, in Cartesian Å, and without its 36 deepest atoms.", "cell": [[9.279, 0.0, 0.0], [-4.639, 8.036, 0.0], [0.0, 0.0, 28.0]], "added": ["F 2.32 1.34 12.26"], "others": ["Rh 3.91 1.34 10.71", "Rh -3.11 8.00 10.71", "Rh 1.53 2.71 10.71", "Rh 6.19 2.69 10.70", "Rh -3.08 5.35 10.70", "Rh 1.56 5.37 10.70", "Rh 1.55 8.02 10.70", "Rh 3.85 6.70 10.70", "Rh -0.79 4.01 10.70", "Rh 8.48 1.34 10.68", "Rh 3.88 4.04 10.68", "Rh -0.76 6.67 10.68", "Rh -3.85 6.72 8.59", "Rh 5.39 1.34 8.59", "Rh 0.78 4.00 8.59", "Rh -1.54 5.35 8.54", "Rh 7.73 2.68 8.54", "Rh 7.73 0.00 8.54", "Rh 0.77 6.69 8.54", "Rh 3.10 5.36 8.54", "Rh 5.41 4.02 8.54", "Rh 3.09 2.68 8.53", "Rh 0.77 1.34 8.53", "Rh -1.55 8.03 8.53"]}, "notes_on_the_results": {"doubts": ["It's magnetic in r²SCAN+rVV10 (7.8 μB over all atoms) but hardly or not at all in RPBE, so that may be r²SCAN's known excess of magnetism.", "In r²SCAN+rVV10 the program warned of: unconfirmed state.", "In RPBE the program warned of: unconfirmed state.", "In rev-vdW-DF2 the program warned of: unconfirmed state.", "Of the starting surface: It's magnetic in r²SCAN+rVV10 (10.3 μB over all atoms) but hardly or not at all in RPBE, so that may be r²SCAN's known excess of magnetism."]}, "run_times": ["r²SCAN+rVV10 relaxation of the starting surface in our DFT code, with other functionals' single points (60 atoms): 2,460 s on 16 vCPUs (AMD EPYC).", "r²SCAN+rVV10 relaxations of a gas in our DFT code, with other functionals' single points, 5 runs (1 to 2 atoms): 29 to 1,851 s each on 8 vCPUs (AMD EPYC).", "relaxations with the treatment undone, on the learned potential PET-MAD-S (1.6): 22 s on 32 vCPUs (AMD EPYC).", "r²SCAN+rVV10 relaxations of the surfaces that products leave behind, in our DFT code, with other functionals' single points, 2 runs (59 to 60 atoms): 1,596 to 4,074 s each on 32 vCPUs (AMD EPYC, Intel Xeon).", "basin hopping on the learned potentials PET-MAD-XS and PET-MAD-S (1.6), 2 runs (61 atoms): 798 to 936 s each on 16 vCPUs (AMD EPYC).", "r²SCAN+rVV10 relaxations of a coverage's candidates in our DFT code, with other functionals' single points (61 atoms): 7,037 s on 32 vCPUs (Intel Xeon).", "relaxations with a learned potential, and not DFT (61 atoms): 1 s on one shared H100."]}